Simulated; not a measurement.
{"formula": "NbN", "space_group": "Fm-3m", "property": "relaxed structure and ground state", "method": {"name": "r²SCAN+D4", "program": "dft", "in_general": "The crystal is relaxed with density functional theory in a plane-wave PAW code, using r²SCAN+D4, with spin. That is r²SCAN, a meta-GGA functional, with the D4 correction for dispersion forces. DFT starts from a learned potential's guess (PET-MAD or PET-OMat) where that lies near the starting structure, and from the starting structure too where the guess goes far. A few collinear magnetic orders are tried wherever a moment survives, and the relaxation keeps the starting symmetry unless such an order lowers it. All this is at 0 K, for perfectly ordered crystals, without zero-point energy, spin–orbit coupling or a Hubbard U. D4 adds an attraction between pairs of atoms, whose strength goes by their elements, their numbers of neighbours and their estimated charges, and a term for triples. For many elements the pairs' strength can change abruptly with the number of neighbours, which put steps of up to 40 meV per atom in the energies of their measured crystals as we scaled the cells. Such steps turned up with Be, Na, Mg, K, Ca, Cr, Mn, Fe, Co, Ni, Rb, Sr, Tc, Ru, Pd, In, Sn, Cs, Ba, Eu, Re, Os, Tl and Pb, though seldom with some of them. Smaller ones, of up to about 7 meV per atom, also turned up with some of the other elements, most often Mo and W."}, "structure": {"cell": {"a": 4.4}, "sites": [["Nb", "4a", 0, 0, 0], ["N", "4b", 0.5, 0.5, 0.5]], "relaxed_in": "r²SCAN+D4", "starting_structure": "a measured one from the Crystallography Open Database", "before_relaxation": {"space_group": "Fm-3m", "cell": {"a": 4.382}, "sites": [["Nb", "4a", 0, 0, 0], ["N", "4b", 0.5, 0.5, 0.5]]}}, "values": {"volume_Å3_per_atom": 10.65, "density_g_per_cm3": 8.33, "formation_energy_eV_per_atom": -1.189, "band_gap_eV": 0.0, "magnetic_order": "none"}, "measured": ["Measured at an unlisted temperature: a = 4.382 Å (Yen et al., Journal of Applied Physics 38, 2268, 1967; COD 1539407). The relaxed volume is 1.2% larger."], "notes_on_the_results": {"notes": ["Relaxed NbN: space group Fm-3m, 2 atoms in the primitive cell, 10.65 Å³ per atom, 8.33 g/cm³", "Neighbours: Nb has 6 N at 2.20 Å and 12 Nb at 3.11 Å [NbN₆ octahedron]. N has 6 Nb at 2.20 Å.", "Formation energy: −1.189 eV per atom, from bcc Nb (space group Im-3m) and N₂ molecules.", "Magnetism: no moments. No lower state came from starting with parallel spins. The first, coarse run had moments, which died in the relaxation.", "Band gap (r²SCAN+D4): none, so it is a metal. The density of states at the Fermi level, averaged over about 0.1 eV, is 0.42 per eV per atom."]}, "run_times": {"this_calculation": ["r²SCAN+D4 single point, 4 runs (2 atoms): from 2 s (14×14×14 k-mesh, light settings) to 4 s (432 k-points, spin-polarised) on 4 vCPUs, summing to 11 s.", "r²SCAN+D4 relaxation, 3 runs (2 atoms): from 6 s (21×21×21 k-mesh, 4 steps) to 16 s (16×16×16 k-mesh, spin-polarised, 5 steps) on 4 vCPUs (AMD EPYC), summing to 34 s.", "r²SCAN+D4 single point with band energies (2 atoms, 2,000 k-points, bands at 298 k-points): 2 s on 4 vCPUs (AMD EPYC).", "Together these used 3.1 vCPU-minutes."]}}